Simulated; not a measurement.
{"formula": "FeNi6Sn", "space_group": "P-6m2", "property": "magnetic ground state among collinear orders", "method": {"name": "r²SCAN", "program": "dft", "known_error": "On metals of V to Ni other than oxides and halides in our tests, it told rightly whether a magnet has a net moment or is an antiferromagnet in 82 of 96, made strong magnets' net moments 14% too large on average, and gave moments to 13 of 22 that have no magnetic order. Its competing phases and elements may have used any of our builds. Put on one zero, their energies agreed within 0.13 meV per atom in nine of ten, but about one magnetic run in fifty ended in another state."}, "notes": ["The moments are spins alone, and a site's is that within a sphere whose radius is about 0.4 of its atom's shortest bond.", "A label such as Ni1 counts that element's sites, in the structure's order.", "The values with spin–orbit coupling rest on a further run, with no atom moved and the spins started along c. All the others leave it out.", "Moments that are too large can reverse the polarisation's sign, as they do in iron.", "r²SCAN puts the magnetic metals Cr, Fe and Co too low in energy beside many of their compounds, so one that has been made can seem unstable, most of all where that element is among its competing phases.", "In our tests r²SCAN made most magnetic metals' net moments too large, a few by over half. A weak moment can be several times too large, and even a large one may not be real."], "caution": "Some of these results are doubtful; see the notes after them.", "structure": {"cell": {"a": 5.13, "c": 4.132}, "sites": [["Fe", "1a", 0, 0, 0], ["Ni", "3j", 0.509, 0.491, 0], ["Ni", "3k", 0.8315, 0.1685, 0.5], ["Sn", "1d", "1/3", "2/3", 0.5]], "relaxed_in": "r²SCAN", "starting_structure": "a calculated one from the Alexandria database"}, "values": {"magnetic_order": "ferromagnetic", "kind_of_order_is_decided_in_this_method": true, "net_moment_μB_per_formula_unit": 6.09, "magnetisation_T": 0.75, "site_moments_μB": {"Fe": 3.29, "Ni1": 0.56, "Ni2": 0.54}, "spin_polarisation_at_fermi_level_percent": -56, "with_spin_orbit": {"sizes_of_spin_moments_μB": {"Fe": 3.29, "Ni": 0.55}, "net_spin_moment_μB_per_formula_unit": 6.14}, "without_it_on_the_same_k_points": {"sizes_of_spin_moments_μB": {"Fe": 3.29, "Ni": 0.56}, "net_spin_moment_μB_per_formula_unit": 6.16}, "list_of_orders": [{"order": "parallel spins", "energy_meV_per_magnetic_atom": 0}, {"order": "spins opposed in none of the Fe–Fe pairs at 4.13 Å and 1/3 at 5.13 Å", "energy_meV_per_magnetic_atom": 10.6}, {"order": "spins opposed in none of the Fe–Fe pairs at 4.13 Å and 2/3 at 5.13 Å", "energy_meV_per_magnetic_atom": 18.0}, {"order": "spins opposed in all of the Fe–Fe pairs at 4.13 Å and none at 5.13 Å", "energy_meV_per_magnetic_atom": 27}]}, "ground_state": {"method": "r²SCAN", "program": "dft", "energy_above_hull_meV_per_atom": 77}, "notes_on_the_results": {"notes": ["By their coarse meshes of k-points, the list's energies can be several meV off.", "The polarisation is averaged over about 0.1 eV, and is negative since it favours the minority spin.", "This is the lowest state found from seven collinear starts. The list's distances and energies, per Fe or Ni atom, are from rougher runs with fewer k-points, on the structure relaxed from parallel spins. With the two compared states relaxed and with the full k-points, the best other state of short period (spins opposed in none of the pairs at 4.13 Å and 2/3 at 5.13 Å) lies 16.8 meV per Fe or Ni atom higher. An order that turns over less often, as with two layers up and two down, or unevenly, as with one spin in four, lies closer to parallel spins, at +10.6 meV per Fe or Ni atom in the rougher runs, but isn't counted as the best other state. The list leaves out further states, from +38 up."]}}